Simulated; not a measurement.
{"formula": "Bi2ZnO6", "space_group": "P-31m", "property": "relaxed structure and formation energy", "method": {"name": "r²SCAN", "program": "dft", "known_error": "On oxides and halides in our tests, it missed measured formation enthalpies by 0.07 eV per atom and volumes by 1% on average. Its competing phases and elements may have used any of our builds. Put on one zero, their energies agreed within 0.13 meV per atom in nine of ten, but about one magnetic run in fifty ended in another state."}, "notes": ["A learned potential took the relaxation's first steps, and DFT finished it. No distortion of lower symmetry was looked for, except any that an order of spins or orbitals brings, so the crystal may be unstable against one.", "The values with spin–orbit coupling rest on a further run, with no atom moved. All the others leave it out. In our tests on four compounds of Pb, formation energies lay 0.12 eV per atom below measured enthalpies on average without the coupling, and 0.03 below with it.", "The hull is built from a list of measured and predicted phases of these elements, in the same method. Most of those were relaxed by a learned potential and then loosely by DFT, which in a few left the potential's cell as it was.", "Without spin–orbit coupling, which lowers free atoms of Tl, Pb, Bi and Po, the cohesive energy is too high.", "The formation energy is relative to rhombohedral Bi, hcp Zn and O₂ molecules.", "The gap of an oxide of Zn, Cd, In or tetravalent Sn in r²SCAN is often half the real one."], "caution": "Some of these results are doubtful; see the notes after them.", "values": {"formation_energy_eV_per_atom": -0.938, "energy_above_hull_meV_per_atom": 162, "cohesive_energy_eV_per_atom": 3.5, "band_gap_eV": 0.12, "gap_is_direct": false, "least_direct_gap_eV": 0.22, "density_g_per_cm3": 8.36, "volume_Å3_per_atom": 12.78, "magnetic_order": "none", "formation_energy_with_spin_orbit_eV_per_atom": -0.837, "band_gap_with_spin_orbit_eV": 0.16, "least_direct_gap_with_spin_orbit_eV": 0.25, "dimensions_of_bonding": 3, "is_polar": false, "nearest_neighbours_Å": {"Bi–O": 2.12, "Zn–O": 2.16}, "neighbours": {"Bi": "6 O at 2.12 Å [BiO₆ octahedron, angles 84 to 95°]", "Zn": "6 O at 2.16 Å [ZnO₆ octahedron, angles 84 to 96°]", "O": "2 Bi at 2.12 Å and 1 Zn at 2.16 Å"}, "shortest_distances_of_other_pairs_Å": {"Bi–Bi": 3.15, "Bi–Zn": 3.86}, "lowest_mixture_of_other_formulas": [{"formula": "BiO2", "space_group": "C2/c", "share_of_atoms": 0.667, "formation_energy_eV_per_atom": -1.1, "structure_is_from": "the Materials Project"}, {"formula": "ZnO", "space_group": "P6_3mc", "share_of_atoms": 0.222, "formation_energy_eV_per_atom": -1.636, "structure_is_from": "the Materials Project"}, {"formula": "O2", "space_group": "C2/m", "share_of_atoms": 0.111, "formation_energy_eV_per_atom": -0.028, "structure_is_from": "the Materials Project"}], "energy_above_that_mixture_meV_per_atom": 162}, "measured": ["Measured on ZnBi2O6 (P42/mnm): band gap 1.8 eV (approximate, n-type conducting).", "Measured on ZnBi2O6 (P42/mnm): band gap 1.8 eV (approximate, n-type conductor).", "Measured on ZnBi2O6 (P42/mnm): optical gap 1.53 eV (diffuse reflectance).", "Measured on ZnBi2O6 (P42/mnm): optical gap 1.7 eV (diffuse reflectance)."], "structure": {"cell": {"a": 5.451, "c": 4.469}, "sites": [["Bi", "2c", "1/3", "2/3", 0], ["Zn", "1b", 0, 0, 0.5], ["O", "6k", 0.3397, 0, 0.2492]], "relaxed_in": "r²SCAN", "before_relaxation": {"source": "a calculated one from the Alexandria database", "space_group": "P-31m", "cell": {"a": 5.545, "c": 4.556}, "sites": [["Bi", "2c", "1/3", "2/3", 0], ["Zn", "1b", 0, 0, 0.5], ["O", "6k", 0.3397, 0, 0.2507]]}}, "notes_on_the_results": {"notes": ["With a gap as narrow as this crystal's, r²SCAN can put the wrong valley lowest, as it does in Ge.", "Through its 6 O, Bi shares edges with 3 Bi, and corners with 6 Zn. Through its 6 O, Zn shares corners with 12 Bi.", "Another structure of this formula, one built by analogy with a form of Bi₂MgO₆, in space group P4_2/mnm, lies 114 meV per atom below the crystal. That structure has a formation energy of −1.052 eV per atom and 12.8 Å³ per atom, and is listed with 18 atoms in its primitive cell. On its own mesh of k-points, that structure's gap is zero in r²SCAN.", "No moments survive from a start with parallel spins.", "The band gap is indirect, from a point near k = (0.57, −0.13, 0.31) to Γ. The least direct gap lies at Γ. Here k is in the reciprocal axes of the conventional cell.", "Spin–orbit coupling changes the gap by at most a third, and on average narrows the direct gaps by under a third of the least one, so the bands are taken not to be inverted by it."]}, "run_times": {"relaxation_and_ground_state": ["The learned potential PET-MAD, first guess at the structure, which DFT may not use (9 atoms): 16 s on 4 vCPUs (AMD EPYC).", "r²SCAN single point, 6 runs (9 atoms): from 6 s (150 k-points, light settings) to 14 s (441 k-points) on 4 vCPUs, summing to 54 s.", "r²SCAN relaxation (9 atoms, 162 k-points, 6 steps): 13 s on 4 vCPUs (AMD EPYC).", "r²SCAN single point with band energies, 3 runs (9 atoms, 252 k-points): from 11 s (bands at 139 k-points) to 12 s (bands at 12 k-points) on 4 vCPUs, summing to 34 s.", "r²SCAN+SOC single point with band energies (9 atoms, 150 k-points, bands at 10 k-points): 15 s on 4 vCPUs (AMD EPYC).", "r²SCAN+SOC single point with band energies (9 atoms, 150 k-points, with a search for the band edges over many further k-points): 9 s on 16 vCPUs (AMD EPYC).", "Together these used 11 vCPU-minutes."]}}